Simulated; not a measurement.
{"property": "core-level binding energies and their shifts (XPS)", "surface": "bare Si(100), with buckled dimers (p(2×2))", "species": "The face's own top atoms, with nothing added.", "structure_from": "r²SCAN+rVV10 in our DFT code relaxed it.", "series": ["Core levels of the bare (100) faces of group IV, changing the crystal", "Core levels of Si(100), changing how the surface is ended"], "slab": "The slab was cut from the bulk crystal, with 7 atomic layers and an H-capped back. The lowest 2 layers and their H are held. Here its cell has 56 Si and 16 H in all, on 1.18 nm². The p(2×2) buckling stands in for the real face's closely related c(4×2).", "definition": "A binding energy is the energy that takes one electron out of that atom's core shell, with the other electrons relaxed and the nuclei held, as in the main line of an X-ray photoelectron spectrum (XPS). It counts from the clean face's vacuum level, with the substrate's own lines held where they are on the clean face, as spectra are aligned in practice. A measured spectrum counts from the sample's Fermi level, and so lies several eV lower, so it's the distances between the lines here, the substrate's included, that compare with one. A shift is this line less the other, so that a positive one is a higher binding energy. Its initial-state part is the change in the depth of the shell's Kohn–Sham level without a hole, and its final-state part is the rest, which is negative where the hole is better screened. Satellites, multiplets and vibrations are left out.", "method": "Plane-wave PAW DFT in VASP 6.6.1, in r²SCAN, HSE06 and PBEsol, all on that one structure, with a cutoff of 450 eV, real-space projectors, Gaussian smearing of 0.05 eV, a shifted 2×2 mesh, and the Coulomb kernel cut off across the vacuum. The PAW files are Si_GW and H. Each energy is the difference of two self-consistent total energies, with and without the hole (ΔSCF). The hole is spherical and has no spin, and the rest of the core is frozen. The runs have no spin. The electron leaves the slab. Our own classical correction turns the thin slab, with a hole in every cell, into a thick solid with one hole. It treats the hole as a charge in a layered dielectric (after Komsa and Pasquarello, Phys. Rev. Lett. 110, 095505, 2013), whose permittivity is the slab's own answer to a field in r²SCAN. With a hole the bands' fillings are held, with few or no empty bands, so VASP's warnings of too few bands and of their order are expected. The energy is minimised until a step gains under 3 meV, or for at most 16 steps (twice, if those still gain over 30), in PBEsol from the ground state's orbitals, and then in each other functional from the last one's. That aims at the state which grows out of the ground state, though where the hole pulls an empty level down, electrons can drift into it. HSE06 took one point of that mesh, plus r²SCAN's change from there to the whole mesh. Charges are Bader's, from critic2, and count the hole's own. They're only a rough guide to a shift, since a hole makes its atom's basin swell, and the border between two atoms of one element moves easily. A bond here is a distance within about 0.4 Å of the sum of two covalent radii.", "scale": "The calculation gives only differences, so each functional is made to match one measured line of each element, which no shift depends on: Si 2p3/2 at 107.1 eV in SiH4 gas (our estimate from the 107.3 eV that Ozaki et al., 2016 give for Si 2p, which we take for the doublet's centre).", "known_errors": "Our lab check was on bare and ended faces of Si, Ge, diamond and SiC, small organic molecules on Si and Ge, and bare III–V faces. r²SCAN missed 31 measured shifts between two lines of one element in one sample by 0.12 eV on average, or 25% of their mean size (HSE06 by 0.12 eV and PBEsol by 0.14 eV), and by 0.6 at most, and had the right sign in 24 of the 25 of 0.2 eV or more. It missed 6 distances between lines of unlike elements by 0.17 eV on average, or 0.06% (HSE06 by 0.16 eV and PBEsol by 0.24 eV), and by 0.3 at most. In a change of those from one species or surface to another it missed by 0.23 eV, or 25% of the changes' mean size. That met our own marks. On the molecules by which we chose the PAW files, r²SCAN's shifts differed on average from those of all-electron PySCF, whose whole core relaxes, by 0.18 eV for Si (7%; 6 molecules; 0.11 eV in the final-state part alone). In tests on a few insulators and semiconductors, a line moved by 0.03 eV on average and 0.16 at most with the holes twice as far apart, at the same coverage (21 holes, in PBEsol); by 0.03 eV on average and 0.10 at most with a thicker slab (9 holes, in PBEsol); by 0.01 eV on average and 0.08 at most with a finer k-mesh (15 holes, in PBEsol); by 0.03 eV on average and 0.13 at most with a cutoff of 600 eV and exact projectors (9 holes, in r²SCAN). A line also depends on its structure: bonds 0.02 Å shorter moved one molecule's Hf 4f by 0.22 eV.", "substrate": {"about": "Its own lines are of a hole on one atom near the clean slab's middle, which is only 4 Å under its outermost atoms, moved by their initial-state shifts to the mean of that element's atoms there.", "binding_energy_eV": {"Si 2p3/2": {"r²SCAN": 104.24, "HSE06": 104.29, "PBEsol": 104.34}}, "standard_deviation_of_those_atoms'_levels_in_r²SCAN_eV": {"Si": 0.17}, "electronic_permittivity_in_the_slab's_middle_in_r²SCAN": 13.0}, "lines": [{"line": "Si 2p3/2", "atom": "Si1", "which_is": "Si bonded to 3 Si", "atoms_like_it_with_itself": 4, "bond_lengths_ang": {"Si": [2.34, 2.38, 2.38]}, "height_over_the_clean_face's_outermost_heavy_atom_ang": 0.0, "binding_energy_eV": {"r²SCAN": 103.74, "HSE06": 103.81, "PBEsol": 103.91}, "shifts": [{"from": "the substrate's own line", "eV": {"r²SCAN": -0.51, "HSE06": -0.48, "PBEsol": -0.43}, "initial-state_part_in_r²SCAN_eV": -0.41, "final-state_part_in_r²SCAN_eV": -0.1}], "in_r²SCAN": {"bader_charge_without_and_with_the_hole_e": [0.29, -0.95], "correction_for_the_hole's_images_already_included_eV": 2.2}}, {"line": "Si 2p3/2", "atom": "Si2", "which_is": "Si bonded to 4 Si", "atoms_like_it_with_itself": 8, "bond_lengths_ang": {"Si": [2.33, 2.38, 2.38, 2.39]}, "height_over_the_clean_face's_outermost_heavy_atom_ang": -1.5, "binding_energy_eV": {"r²SCAN": 104.27, "HSE06": 104.33, "PBEsol": 104.37}, "shifts": [{"from": "the substrate's own line", "eV": {"r²SCAN": 0.03, "HSE06": 0.04, "PBEsol": 0.03}, "initial-state_part_in_r²SCAN_eV": 0.08, "final-state_part_in_r²SCAN_eV": -0.05}], "in_r²SCAN": {"bader_charge_without_and_with_the_hole_e": [0.0, -1.38], "correction_for_the_hole's_images_already_included_eV": 2.18}}, {"line": "Si 2p3/2", "atom": "Si3", "which_is": "Si bonded to 3 Si", "atoms_like_it_with_itself": 4, "bond_lengths_ang": {"Si": [2.33, 2.33, 2.34]}, "height_over_the_clean_face's_outermost_heavy_atom_ang": -0.7, "doubt": "Its energy was slow to settle, probably as electrons drifted into a level that the hole pulls down. So every functional's value may include some or all of that transfer, and a measured line may be split, or lie higher. ", "binding_energy_eV": {"r²SCAN": 104.46, "HSE06": 104.65, "PBEsol": 104.53}, "shifts": [{"from": "the substrate's own line", "eV": {"r²SCAN": 0.21, "HSE06": 0.36, "PBEsol": 0.19}, "initial-state_part_in_r²SCAN_eV": 0.54, "final-state_part_in_r²SCAN_eV": -0.33}], "in_r²SCAN": {"bader_charge_without_and_with_the_hole_e": [-0.29, -1.14], "correction_for_the_hole's_images_already_included_eV": 2.19}}], "agreement_of_the_functionals": {"shifts_whose_sign_they_agree_on": 2, "shifts_whose_sign_they_disagree_on": 0, "other_shifts_within_0.1_eV_of_zero_in_one_or_more": 1, "their_mean_span": "0.08 eV, or 33% of the shifts' mean size"}, "structure": {"about": "In Å, with z along the outward normal. The atoms with lines are numbered, and the slab's nearest atoms follow.", "cell_ang": [[10.872, 0.0, 0.0], [0.0, 10.872, 0.0], [0.0, 0.0, 20.0]], "atoms": ["Si1 0.00 0.00 0.00", "Si2 -3.78 -4.53 -1.46", "Si3 -2.97 -2.47 -0.72", "Si -0.91 -1.65 -1.46", "Si -4.55 -0.90 0.00", "Si -1.57 1.57 -0.72", "Si -4.98 -3.16 -2.99", "Si 1.65 0.91 -1.46", "Si -5.43 -5.44 0.00", "Si -2.27 -5.88 -2.71", "Si -2.27 -0.44 -2.99", "Si -6.20 -1.81 -1.46", "Si -3.63 0.76 -1.45", "Si -7.01 -3.87 -0.72"]}, "run_times": ["the ground state of a slab in VASP, in PBEsol and then r²SCAN, with its answer to a field (72 atoms): 322 s on 16 vCPUs (Intel Xeon).", "the ground state of a slab in VASP, in PBEsol and then r²SCAN and then HSE06 (72 atoms): 548 s on 16 vCPUs (AMD EPYC).", "a core hole of a slab in VASP, in PBEsol and then r²SCAN, 4 runs (72 atoms): 155 to 195 s each on 16 vCPUs (AMD EPYC, Intel Xeon).", "a core hole of a slab in VASP, in PBEsol and then r²SCAN and then HSE06, 4 runs (72 atoms): 274 to 323 s each on 16 vCPUs (AMD EPYC, Intel Xeon)."]}